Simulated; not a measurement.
{"formula": "Mg2Ga2Te2S3", "space_group": "P-3m1", "property": "relaxed structure and formation energy", "method": {"name": "r²SCAN+rVV10", "program": "dft", "known_error": "On layered crystals in our tests, it missed measured formation enthalpies by 0.08 eV per atom and volumes by 1.9% on average. Its competing phases and elements may have used any of our builds. Put on one zero, their energies agreed within 0.13 meV per atom in nine of ten, but about one magnetic run in fifty ended in another state."}, "notes": ["The values with spin–orbit coupling rest on a further run, with no atom moved. All the others leave it out.", "The hull is built from a list of measured and predicted phases of these elements, in the same method. Most of those were relaxed by a learned potential and then loosely by DFT, which in a few left the potential's cell as it was.", "A label such as S1 counts that element's sites, in the structure's order.", "The formation energy is relative to hcp Mg, α-Ga, trigonal Te and orthorhombic S₈.", "Our list of phases has no other structure of this formula, so none was compared.", "The gap in r²SCAN+rVV10 is typically 20 to 30% too narrow, by our tests.", "With spin–orbit coupling a gap in r²SCAN+rVV10 is usually too narrow, so it needn't be nearer the real one than the gap without."], "structure": {"cell": {"a": 3.939, "c": 16.008}, "sites": [["Mg", "2d", "1/3", "2/3", 0.0922], ["Ga", "2d", "1/3", "2/3", 0.6932], ["Te", "2d", "1/3", "2/3", 0.3878], ["S", "1a", 0, 0, 0], ["S", "2d", "1/3", "2/3", 0.83]], "relaxed_in": "r²SCAN+rVV10", "before_relaxation": {"source": "a calculated one, made by putting other elements into a structure from the Materials Project or the Crystallography Open Database and relaxing it with the learned potential PET-OMat", "space_group": "P-3m1", "cell": {"a": 3.989, "c": 16.736}, "sites": [["Mg", "2d", "1/3", "2/3", 0.0885], ["Ga", "2d", "1/3", "2/3", 0.7051], ["Te", "2d", "1/3", "2/3", 0.3733], ["S", "1a", 0, 0, 0], ["S", "2d", "1/3", "2/3", 0.8374]]}}, "values": {"formation_energy_eV_per_atom": -1.031, "energy_above_hull_meV_per_atom": 22, "cohesive_energy_eV_per_atom": 3.69, "band_gap_eV": 1.59, "gap_is_direct": false, "least_direct_gap_eV": 2.3, "density_g_per_cm3": 4.16, "volume_Å3_per_atom": 23.9, "magnetic_order": "none", "formation_energy_with_spin_orbit_eV_per_atom": -1.028, "band_gap_with_spin_orbit_eV": 1.34, "least_direct_gap_with_spin_orbit_eV": 2.25, "dimensions_of_bonding": 2, "is_polar": false, "nearest_neighbours_Å": {"Ga–S": 2.19, "Mg–S": 2.59, "Ga–Te": 2.62}, "neighbours": {"Mg": "6 S (3 at 2.59 and 3 at 2.71 Å) [MgS₆ octahedron, angles 84 to 99°]", "Ga": "1 S at 2.19 Å and 3 Te at 2.62 Å [GaSTe₃ tetrahedron, angles 98 to 120°]", "Te": "3 Ga at 2.62 Å", "S1": "6 Mg at 2.71 Å", "S2": "1 Ga at 2.19 Å and 3 Mg at 2.59 Å"}, "shortest_distances_of_other_pairs_Å": {"Mg–Mg": 3.73, "Ga–Ga": 3.94}, "lowest_mixture_of_other_formulas": [{"formula": "Ga2Te3", "space_group": "Cc", "share_of_atoms": 0.37, "formation_energy_eV_per_atom": -0.382, "structure_is_from": "the Materials Project"}, {"formula": "MgS", "space_group": "Fm-3m", "share_of_atoms": 0.37, "formation_energy_eV_per_atom": -1.699, "structure_is_from": "the Materials Project"}, {"formula": "MgGa2S4", "space_group": "C2/c", "share_of_atoms": 0.259, "formation_energy_eV_per_atom": -1.089, "structure_is_from": "the Materials Project"}], "energy_above_that_mixture_meV_per_atom": 22}, "notes_on_the_results": {"notes": ["DFT reaches this structure both by itself and after a learned potential has taken the relaxation's first steps. No distortion of lower symmetry was looked for, except any that an order of spins or orbitals brings, so the crystal may be unstable against one.", "Through its 6 S, Mg shares edges with 9 Mg, and corners with 3 Mg (Mg–S–Mg 180°) and 3 Ga. Through its 3 Te and 1 S, Ga shares corners with 3 Mg and 6 Ga (Ga–Te–Ga 98°).", "The strongest bonds, judged by their lengths, form layers, and the shortest contact between those is Te–Te at 4.25 Å.", "No moments survive from a start with parallel spins.", "The band gap is indirect, from Γ to M. The least direct gap lies at M."]}, "run_times": {"relaxation_and_ground_state": ["The learned potential PET-MAD, first guess at the structure, which DFT may not use (9 atoms): 11 s on 4 vCPUs (AMD EPYC).", "r²SCAN+rVV10 single point, 3 runs (9 atoms): from 4 s (36 k-points) to 8 s (72 k-points, spin-polarised) on 4 vCPUs, summing to 19 s.", "r²SCAN+rVV10 relaxation, 4 runs (9 atoms): from 8 s (36 k-points, 6 steps) to 14 s (225 k-points, 5 steps) on 4 vCPUs, summing to 42 s.", "r²SCAN+rVV10 single point with band energies, 2 runs (9 atoms, 72 k-points): 9 s (bands at 56 k-points) and 12 s (bands at 9 k-points) on 4 vCPUs (Intel Xeon).", "r²SCAN+rVV10+SOC single point with band energies (9 atoms, 36 k-points, bands at 9 k-points): 11 s on 4 vCPUs (Intel Xeon 6975P-C).", "r²SCAN+rVV10+SOC single point with band energies (9 atoms, 36 k-points, with a search for the band edges over many further k-points): 4 s on one H100 GPU.", "Together these used 6.9 vCPU-minutes and 4 s of an H100."]}}